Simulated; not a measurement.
{"title": "The residual resistivity of CoAl (CsCl type) with O between the sites, 6.1 for each 100 of all its sites", "composition, at.%": {"Co": 47.1, "Al": 47.1, "O": 5.8}, "the perfect crystal": "CoAl (CsCl type), Pm-3m (221)", "series": ["The residual resistivity of CoAl (CsCl type) with O between the sites", "The residual resistivity of CoAl (CsCl type) with defects, about 6 for each 100 of all the crystal's sites", "The residual resistivity of conductors with O between the sites, about 6 for each 100 of all the crystal's sites"], "method": "The Kubo–Greenwood formula, summed by our own script on the levels and velocities of plane-wave PAW DFT in VASP 6.6.1, in PBEsol, r²SCAN and LDA, all on structures that PBEsol relaxed at 520 eV on 2×2×2 k-points. Each method has one self-consistent run on each cell, on 8 other inequivalent k-points, at 400 eV, with a Gaussian smearing of 0.1 eV and the PBE PAW datasets O, Al and Co. The moments are collinear and began parallel, but were free to turn over, and no other magnetic order was tried. Each spin's resistivity is fitted alone, and the two are combined in parallel, as if no spin flipped. PBEsol comes first, since r²SCAN tends to overestimate metals' moments. Since weak moments are easily lost, each run's charge first settled without spin, and moments of 0.8 μB on each Co then had 20 steps of plain mixing, before Pulay's. The atoms' relaxation lacked that care, and may have had smaller moments or none. The perfect crystal was run without spin, though r²SCAN gives it moments in some of our other runs. A periodic cell conducts perfectly by itself, so each one's conductivity, as a mean over directions, was summed with an added scattering rate η of 0.1 to 0.5 eV (a Lorentzian's half width), and fitted to 1/(ρ + aη) + cη. The result is the cells' mean ρ, and the extrapolation is our own. The atoms are at rest, so it leaves out phonons, as well as grain boundaries, surfaces, spin–orbit coupling and localisation beyond the cell.", "structures found by": "Three supercells of different shapes each had 106 Co and 106 Al sites. In each, 13 O atoms were put at random, but at least 2.45 Å apart, on images of one place. That place is the lowest that the learned potential PET-MAD found for a lone one, by relaxing it from 4 holes and points between neighbours. Each cell was shaken and relaxed on PET-MAD, and PBEsol then relaxed its atoms and its cell. The disorder is frozen in, and wasn't annealed. We didn't calculate whether the crystal would hold so much, or would hold it in this form, so a real film may instead have other defects, clusters or a second phase.", "our tests": "We compared about 680 of our results with about 3 defects for each 100 sites, in PBEsol, with the dilute limit by another method and program, which they needn't match exactly. In hosts with ample carriers, about 530 defects with no spin gave a median of 0.99 times that limit, with four fifths between 0.78 and 1.22 times, and all between 0.3 and 2.5. Another 70 weak scatterers, whose limit is under 5 µΩ·cm, gave 0.8 to 2.3 times, and 34 that were run with spin 0.2 to 1.9. In semimetals and other hosts with few carriers, 46 gave 0.1 to 3.3 times. That leaves out the cases that we call unresolved and ten whose guests lay in another place, and no larger amount was compared. The functionals share these errors, so their spread is no bound on them.", "lab check": "This method narrowly passed its lab check on crystals. r²SCAN (or PBEsol, for three with moments) was off by a factor of 1.32 on average, where our limit for passing is 1.35, against the measured residual resistivities of 21 crystals with 2 to 26% of vacancies or solutes. It gave 0.6 to 1.3 times the measured value, but 3.5 times for one nitride whose perfect crystal is unstable. It put in the right order all ten pairs that differ only in amount, and whose measured values differ by over 20%. None had interstitials or exchanged atoms, and none was of NiAl, TiN, Ru, Mo, Rh or Ir.", "doubts": ["Its moments began parallel, and its electrons' spins never flip. Unaligned moments or spin–orbit coupling could raise the value. r²SCAN tends to overestimate metals' moments.", "Some of these results are doubtful; see the notes after them."], "results": {"PBEsol": {"the residual resistivity, in µΩ·cm": 167, "the same from each cell alone, µΩ·cm": [155, 169, 179], "the same from η of 0.2 to 0.6 eV, µΩ·cm": 178, "the same for each spin alone, along the starting moments and against them, as a mean over the cells with spin, µΩ·cm": [330, 340], "the same for the perfect crystal, which should give zero, µΩ·cm": 3.5, "the perfect crystal's states there": 0.36}, "r²SCAN": {"the residual resistivity, in µΩ·cm": 141, "the same from each cell alone, µΩ·cm": [144, 146, 133], "the same from η of 0.2 to 0.6 eV, µΩ·cm": 151, "the same for each spin alone, along the starting moments and against them, as a mean over the cells with spin, µΩ·cm": [280, 280], "the same for the perfect crystal, which should give zero, µΩ·cm": 3.5}, "LDA": {"the residual resistivity, in µΩ·cm": 164, "the same from each cell alone, µΩ·cm": [158, 161, 173], "the same from η of 0.2 to 0.6 eV, µΩ·cm": 174, "the same for each spin alone, along the starting moments and against them, as a mean over the cells with spin, µΩ·cm": [330, 330], "the same for the perfect crystal, which should give zero, µΩ·cm": 3.2, "the perfect crystal's states there": 0.37}}, "the methods' range, as % of their mean": 17, "the resistivity over the number of defects for each 100 of all the sites, µΩ·cm": {"PBEsol": 27, "r²SCAN": 23, "LDA": 27}, "the relaxed cells, in PBEsol": {"density, g/cm³": 6.16, "the perfect crystal's density, g/cm³": 6.36, "swelling over the perfect crystal with as many sites, % by volume (unsure by 0.5 points or more)": 5.5, "a guest's mean number of host atoms within 1.25 times its distance from the second nearest": {"Al": 3.2, "Co": 2.1}, "the largest principal strain of any cell against the perfect crystal, at equal volumes, % (unsure by up to 2 points)": 1.5, "shortest and typical distance from an atom of the first element to the nearest of the second, Å": {"O–O": [2.32, 3.43], "O–Al": [1.77, 1.87], "O–Co": [1.83, 1.85], "Al–Al": [2.64, 2.78], "Al–Co": [2.24, 2.37], "Co–Co": [2.5, 2.78]}}, "the first cell": {"vectors, Å": [[0.011, -11.67, 5.695], [2.847, -5.835, -11.385], [14.276, 2.91, 2.86]]}, "notes_on_the_results": {"doubts": ["A relaxation stopped early, with forces of up to 0.17 eV/Å and pressures of up to 0.3 GPa."]}, "run_times": ["relaxations with the learned potential PET-MAD, and not DFT, 5 runs (55 to 225 atoms): 28 to 2,517 s each on 4 vCPUs (AMD EPYC, Intel Xeon).", "PBEsol test for moments, in VASP, 4 runs (212 to 225 atoms): 1,683 to 2,599 s each on 32 vCPUs (AMD EPYC).", "PBEsol relaxation, in VASP, 13 runs (212 to 225 atoms): 335 to 21,068 s each on 32 vCPUs (AMD EPYC).", "r²SCAN single point with optical matrix elements, in VASP, 6 runs (212 to 225 atoms): 1,456 to 14,707 s each on 32 vCPUs (AMD EPYC).", "PBEsol single point with optical matrix elements, in VASP, 6 runs (212 to 225 atoms): 1,378 to 6,445 s each on 32 vCPUs (AMD EPYC, Intel Xeon).", "LDA single point with optical matrix elements, in VASP, 6 runs (212 to 225 atoms): 1,866 to 22,187 s each on 32 vCPUs (AMD EPYC, Intel Xeon)."]}